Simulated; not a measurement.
{"material": "amorphous Sr₀.₅Ta₀.₅O₁.₀₇N₀.₄₆ on 4H-SiC", "family": "amorphous insulators on GaN and silicon carbide", "design": {"channel": "4H-SiC", "host": "Ta", "guest": "Sr", "share": 0.5, "nitrogen": 0.3}, "what": "one cell of amorphous Sr₀.₅Ta₀.₅O₁.₀₇N₀.₄₆", "formula": "Sr20Ta20N18O43", "method": "Quenched from the melt with the learned potential PET-MAD, which also gave the vibrations, and relaxed with its cell in r²SCAN (our DFT code). The gap with vibrations is from one snapshot, so its difference from the gap at rest is noisy. A gap is at Γ. It passes over one filled level for every 20 anions, and up to as many empty ones that are spread over fewer than ten atoms. The optical permittivity is from r²SCAN in VASP.", "check_against_measurements": {"summary": "Barriers for holes were compared with 18 photoemission values from three groups, mostly of simple oxides on GaN. A change of insulator within one group's values was 0.63 eV off, against 1.03 eV for predicting no change, but among the metal oxides alone it was hardly better than predicting no change. Barriers for electrons failed the same check (1.6 eV off, no better than no change), and oxynitrides, the interface's own dipole and the other properties are unchecked.", "properties": {"barrier for holes": {"bar": "missed, with an error in a change of 0.63 eV, where 0.5 was allowed and predicting no change gives 1.03", "least_change_taken_as_resolved": "0.65 eV"}}, "failed": {"barrier for electrons": "an error in a change of 1.63 eV, against a bar of 0.50 and 1.60 for predicting no change"}}, "known_limit": "Against 12 measured cases on GaN and SiC, ten of this method's conduction edges were within about 0.8 eV, as often high as low. MgO's was about 3 eV too low, and that of an oxide of Al and Ti 1.5 eV too high. So a change in the barrier for electrons between insulators was no better than predicting none.", "caveats": ["By our own rule, a cell is partly crystallised if its cations' strongest Bragg peak is over half a perfect crystal's. Glassy ones have 0.15 to 0.4 of it, and some lie between.", "The hybrid's gaps of these glasses can miss those of real films by about 2 eV either way. Silica's is 9.9 eV against a measured 8.9 (Afanas'ev and Stesmans, 2000), and MgO's barriers on GaN are 2.3 eV for holes and 0.1 for electrons, against a measured 1.2 and 2.8 (Supardan and colleagues, 2019)."], "quench_ps": 13.8, "partly_crystallised": false, "density_g_cm3": 5.647, "optical_permittivity_zz": 3.447, "gap_ev": {"r2scan": 3.339, "hse06": 4.142, "dielectric_dependent_pbe0": 5.183, "dielectric_dependent_pbe0_with_vibrations": 4.914}, "cations": {"Sr": {"anions_around": 6.05, "median_bond_angstrom": 2.576}, "Ta": {"anions_around": 4.3, "median_bond_angstrom": 1.908}}, "largest_force_left_ev_angstrom": 0.067, "structure_from_learned_potential": {"lattice_angstrom": [[12.281, 0.0, 0.0], [0.0, 12.281, 0.0], [0.0, 0.0, 12.281]], "sites_fractional": [["Sr", 0.3296, 0.2754, 0.7478], ["Ta", 0.7992, 0.2766, 0.2529], ["Ta", 0.7262, 0.5753, 0.1658], ["N", 0.8657, 0.2122, 0.8984], ["Ta", 0.5857, 0.6534, 0.5709], ["O", 0.9147, 0.1604, 0.2803], ["N", 0.1969, 0.5666, 0.4835], ["Sr", 0.6711, 0.6669, 0.8992], ["O", 0.5431, 0.3353, 0.0657], ["Ta", 0.3564, 0.0404, 0.6153], ["O", 0.2786, 0.4399, 0.8643], ["Sr", 0.2386, 0.6025, 0.0739], ["O", 0.3312, 0.4399, 0.6428], ["N", 0.2484, 0.0715, 0.7246], ["N", 0.9846, 0.0677, 0.7424], ["Sr", 0.3637, 0.037, 0.2382], ["O", 0.7551, 0.9876, 0.8683], ["Sr", 0.7576, 0.3916, 0.6118], ["Sr", 0.8828, 0.8829, 0.7407], ["Sr", 0.3965, 0.5787, 0.7875], ["Ta", 0.5293, 0.7664, 0.1325], ["Ta", 0.9703, 0.216, 0.7848], ["O", 0.3446, 0.4403, 0.1091], ["O", 0.6111, 0.2611, 0.5429], ["O", 0.7815, 0.2025, 0.1102], ["O", 0.3885, 0.4228, 0.3989], ["O", 0.0851, 0.1428, 0.0857], ["Ta", 0.8921, 0.5626, 0.769], ["Sr", 0.2285, 0.0925, 0.9493], ["O", 0.08, 0.7233, 0.12], ["Ta", 0.5922, 0.1111, 0.527], ["Ta", 0.9806, 0.0675, 0.1655], ["Sr", 0.9772, 0.5348, 0.1284], ["O", 0.2225, 0.1642, 0.3125], ["Ta", 0.7508, 0.8924, 0.4721], ["N", 0.4371, 0.636, 0.5285], ["Sr", 0.9107, 0.1754, 0.4891], ["Sr", 0.7358, 0.3579, 0.9756], ["O", 0.5184, 0.0699, 0.4009], ["Sr", 0.0819, 0.8683, 0.452], ["O", 0.517, 0.0662, 0.1078], ["N", 0.2623, 0.8933, 0.0802], ["Sr", 0.8899, 0.8086, 0.1842], ["O", 0.2525, 0.6954, 0.2594], ["O", 0.6378, 0.1575, 0.9563], ["N", 0.5065, 0.8239, 0.99], ["O", 0.1087, 0.4247, 0.0372], ["Ta", 0.3398, 0.512, 0.5087], ["Ta", 0.3513, 0.8376, 0.9597], ["O", 0.3432, 0.1937, 0.0964], ["N", 0.5078, 0.057, 0.6519], ["N", 0.7339, 0.0417, 0.5203], ["O", 0.3167, 0.9186, 0.5414], ["O", 0.659, 0.234, 0.2856], ["Ta", 0.1098, 0.0196, 0.6651], ["O", 0.7846, 0.5542, 0.0279], ["O", 0.5199, 0.5303, 0.9509], ["Ta", 0.1918, 0.1797, 0.457], ["Sr", 0.8599, 0.6422, 0.4535], ["N", 0.0956, 0.0692, 0.5131], ["N", 0.0447, 0.9377, 0.2236], ["O", 0.3558, 0.9445, 0.8585], ["O", 0.3284, 0.1751, 0.5353], ["N", 0.0294, 0.7031, 0.3525], ["O", 0.5796, 0.648, 0.7231], ["O", 0.8075, 0.4128, 0.1796], ["O", 0.4236, 0.1718, 0.8935], ["Ta", 0.484, 0.4828, 0.0893], ["N", 0.1165, 0.2674, 0.8263], ["Sr", 0.3934, 0.8001, 0.4023], ["Sr", 0.2008, 0.3119, 0.1795], ["O", 0.4413, 0.6385, 0.135], ["Sr", 0.5529, 0.0061, 0.8484], ["N", 0.0372, 0.5102, 0.8156], ["Sr", 0.0751, 0.4443, 0.6061], ["O", 0.0802, 0.8745, 0.6587], ["O", 0.3043, 0.7021, 0.9103], ["O", 0.5001, 0.8654, 0.2438], ["Ta", 0.7861, 0.0989, 0.9714], ["O", 0.1104, 0.3015, 0.4752], ["O", 0.7716, 0.8937, 0.3229], ["Ta", 0.1319, 0.412, 0.8881], ["O", 0.6645, 0.5373, 0.5088], ["O", 0.5943, 0.4977, 0.2072], ["O", 0.1185, 0.4899, 0.2502], ["N", 0.6765, 0.7198, 0.1297], ["Ta", 0.166, 0.837, 0.1944], ["O", 0.8214, 0.3276, 0.4], ["N", 0.9015, 0.5451, 0.62], ["Sr", 0.5786, 0.3839, 0.3872], ["O", 0.8788, 0.8398, 0.5324], ["N", 0.6406, 0.7869, 0.5111], ["Sr", 0.6569, 0.0382, 0.2401], ["O", 0.8366, 0.6188, 0.256], ["O", 0.8458, 0.7052, 0.8096], ["N", 0.8649, 0.0068, 0.0809], ["Ta", 0.4832, 0.1927, 0.0321], ["O", 0.925, 0.2894, 0.6576], ["O", 0.7757, 0.4684, 0.8051], ["Ta", 0.1474, 0.6108, 0.3395], ["O", 0.2424, 0.8957, 0.3188]]}, "structure_after_r2scan": {"lattice_angstrom": [[12.415, -0.267, 0.198], [-0.267, 12.245, -0.014], [0.198, -0.014, 12.217]], "sites_fractional": [["Sr", 0.3242, 0.2794, 0.7547], ["Ta", 0.8003, 0.2748, 0.2579], ["Ta", 0.7221, 0.5769, 0.1651], ["N", 0.869, 0.2158, 0.8998], ["Ta", 0.5901, 0.6505, 0.5682], ["O", 0.9181, 0.1613, 0.2753], ["N", 0.2105, 0.5744, 0.4797], ["Sr", 0.6704, 0.6631, 0.8973], ["O", 0.5415, 0.3377, 0.0629], ["Ta", 0.3592, 0.0417, 0.6165], ["O", 0.2673, 0.452, 0.8737], ["Sr", 0.2357, 0.5926, 0.0696], ["O", 0.3215, 0.4439, 0.6462], ["N", 0.2504, 0.0693, 0.7284], ["N", 0.9902, 0.0652, 0.7501], ["Sr", 0.3576, 0.0355, 0.2386], ["O", 0.7537, 0.9876, 0.8691], ["Sr", 0.7646, 0.3874, 0.6093], ["Sr", 0.88, 0.8842, 0.7387], ["Sr", 0.3928, 0.5845, 0.7875], ["Ta", 0.5273, 0.7655, 0.1318], ["Ta", 0.9735, 0.2153, 0.7827], ["O", 0.3414, 0.4349, 0.1112], ["O", 0.6117, 0.2647, 0.544], ["O", 0.7773, 0.1966, 0.1154], ["O", 0.3859, 0.4076, 0.4037], ["O", 0.0906, 0.1446, 0.0843], ["Ta", 0.8917, 0.5625, 0.7714], ["Sr", 0.2318, 0.0836, 0.9507], ["O", 0.0769, 0.7183, 0.1179], ["Ta", 0.5935, 0.114, 0.5237], ["Ta", 0.9832, 0.0667, 0.1628], ["Sr", 0.9727, 0.5342, 0.1464], ["O", 0.227, 0.1655, 0.3157], ["Ta", 0.7536, 0.8985, 0.4655], ["N", 0.4467, 0.628, 0.5186], ["Sr", 0.9226, 0.1745, 0.4842], ["Sr", 0.7392, 0.3557, 0.9791], ["O", 0.5152, 0.0689, 0.4033], ["Sr", 0.0769, 0.873, 0.4483], ["O", 0.5129, 0.0695, 0.1117], ["N", 0.2612, 0.8969, 0.0781], ["Sr", 0.8791, 0.8134, 0.167], ["O", 0.2484, 0.6958, 0.2472], ["O", 0.6412, 0.1584, 0.9572], ["N", 0.5065, 0.8257, 0.9908], ["O", 0.0945, 0.4214, 0.0415], ["Ta", 0.3421, 0.5071, 0.507], ["Ta", 0.354, 0.8382, 0.9611], ["O", 0.3423, 0.1899, 0.0941], ["N", 0.5093, 0.0573, 0.6498], ["N", 0.733, 0.0474, 0.5137], ["O", 0.3174, 0.9202, 0.5406], ["O", 0.6628, 0.2303, 0.3012], ["Ta", 0.1128, 0.0195, 0.6677], ["O", 0.786, 0.554, 0.0284], ["O", 0.5125, 0.5317, 0.9491], ["Ta", 0.204, 0.1877, 0.4618], ["Sr", 0.8592, 0.6461, 0.4575], ["N", 0.1047, 0.0747, 0.5181], ["N", 0.0414, 0.9352, 0.2173], ["O", 0.3631, 0.9399, 0.8542], ["O", 0.337, 0.1787, 0.5395], ["N", 0.034, 0.6938, 0.3596], ["O", 0.5775, 0.6492, 0.7209], ["O", 0.7977, 0.413, 0.1873], ["O", 0.4288, 0.1721, 0.8903], ["Ta", 0.48, 0.4828, 0.0895], ["N", 0.1174, 0.2704, 0.8219], ["Sr", 0.3837, 0.7938, 0.404], ["Sr", 0.1952, 0.3068, 0.1785], ["O", 0.4383, 0.6359, 0.1377], ["Sr", 0.5577, 0.0095, 0.8427], ["N", 0.0305, 0.5063, 0.8171], ["Sr", 0.0795, 0.4535, 0.6072], ["O", 0.077, 0.8743, 0.6567], ["O", 0.3024, 0.703, 0.9126], ["O", 0.4987, 0.8629, 0.2457], ["Ta", 0.7878, 0.0994, 0.9724], ["O", 0.1245, 0.3077, 0.4805], ["O", 0.7716, 0.9002, 0.3145], ["Ta", 0.1218, 0.4135, 0.891], ["O", 0.6703, 0.5356, 0.5098], ["O", 0.5879, 0.498, 0.2081], ["O", 0.1186, 0.4845, 0.254], ["N", 0.6712, 0.7177, 0.1236], ["Ta", 0.1607, 0.8342, 0.1901], ["O", 0.8358, 0.3257, 0.4012], ["N", 0.9059, 0.5465, 0.6217], ["Sr", 0.5761, 0.3855, 0.3891], ["O", 0.8806, 0.8531, 0.5237], ["N", 0.6484, 0.7861, 0.51], ["Sr", 0.6475, 0.0365, 0.2414], ["O", 0.8263, 0.6281, 0.258], ["O", 0.8474, 0.705, 0.811], ["N", 0.8727, 0.0075, 0.0723], ["Ta", 0.4834, 0.1923, 0.0303], ["O", 0.9277, 0.2828, 0.6553], ["O", 0.7715, 0.4674, 0.8044], ["Ta", 0.1516, 0.6087, 0.3389], ["O", 0.234, 0.8896, 0.3177]]}, "run_times": ["r²SCAN and HSE06 on the channel's crystal in our DFT code (8 atoms): 8 s on 16 vCPUs (Intel Xeon).", "melt, quench and vibrations of the glass with PET-MAD, 6 runs (101 atoms): 1,736 to 1,939 s each on 4 vCPUs (AMD EPYC).", "r²SCAN relaxation of the glass in our DFT code, 6 runs (101 atoms): 140 to 644 s each on 16 vCPUs (AMD EPYC, Intel Xeon).", "levels of the glass in our DFT code, once with HSE06 and twice with dielectric-dependent PBE0, 6 runs (101 atoms): 223 to 635 s each on 16 vCPUs (AMD EPYC, Intel Xeon).", "melt and quench of the insulator on the channel with PET-MAD, 10 runs (274 atoms): 1,279 to 1,775 s each on 16 vCPUs (AMD EPYC).", "r²SCAN relaxation of the stack in our DFT code, 10 runs (370 atoms): 214 to 928 s each on 16 vCPUs (AMD EPYC, Intel Xeon)."]}